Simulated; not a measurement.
{"reaction": "IrI2 → IrI + I", "what": "Loss of I from iridium diiodide as a radical, in the gas", "about": "Each species is calculated as one uncharged molecule in vacuum, in its lowest form found, whatever its form in a real solid, liquid or vapour. Molecules are chosen to fill series, and some have never been made.", "series": ["Loss of I from MI2 as a radical, in the gas", "Loss of X from IrX2 as a radical, in the gas", "Loss of I from IrIₙ as a radical, in the gas"], "method": {"program": "The DFT code, in Gaussian basis sets, with all electrons and scalar relativity (X2C).", "structures": "Shapes, conformers and spins were searched with the learned potential OrbMol-v2. The lowest few of each spin were then relaxed in PBE0-D3(BJ), which also gave the harmonic vibrations. That used x2c-TZVPPall on C and H, and the energies' basis on other atoms.", "energies": "Single points on those structures, each with a search for lower electronic states, in x2c-TZVPPall (quadruple zeta from K on) with added diffuse functions, and with no counterpoise correction. Open shells are unrestricted, and so is a singlet where that lowers it. Each species has the spin that is lowest in ωB97M-V, which is the main method. ωB97M(2) is a double hybrid. Its second-order term can fail badly for a partly filled d shell, above all in the first row.", "CCSD(T)": "On restricted Hartree–Fock orbitals, in x2c-TZVPPall, plus MP2's change on going to x2c-QZVPPall with added diffuse functions. Hf to Hg instead have cc-pwCVTZ-PP and cc-pwCVQZ-PP, with core potentials. The valence is correlated, with any shells just under it, and the rest is frozen. It isn't extrapolated to a complete basis.", "thermal_terms": "An ideal gas at 1 bar, of rigid rotors with PBE0-D3(BJ)'s unscaled harmonic vibrations. The entropy of modes under about 100 cm⁻¹ is damped by Grimme's formula. Only one conformer counts, so entropies and free energies of floppy molecules are rough. All the methods share these terms, and the spin–orbit shift.", "charges_and_bond_orders": "Intrinsic charges and spin populations come from the DFT code's own form of intrinsic atomic orbitals, and bond orders are Wiberg–Mayer indices in similar orbitals.", "spin_orbit_coupling": "Its shift is that of self-consistent two-component PBE0, in a triple-zeta basis with spin–orbit core potentials on heavy atoms. A light degenerate radical has its first-order lowering instead, and a free F, Cl or Br atom has its hydride's shift plus that lowering (an atom's from the DFT code's built-in PBE atom)."}, "check_against_measurements": "This reaction counts as unchecked, as the check had too few cases like it. On 30 measured transition metals' bond enthalpies (nearly all to F, Cl or methyl, and none of them to Zr or Hf), ωB97M-V is off by a mean of 18 kJ/mol (4.8%), and passes the marks that were set beforehand.", "check_of_the_search": "Of 139 random reactions that were searched again, with 2.5 times the effort and other random starts, 0 of 263 species and 2 of 32 saddles came out over 4 kJ/mol lower. The largest fall in a barrier was 41 kJ/mol (13%). The reaction enthalpies moved by a mean of 0.1 kJ/mol (0.04%). That leaves out 1 whose repeat hadn't ended.", "doubts": ["IrI has a degenerate ground state, whose spin–orbit lowering (about 65 kJ/mol to first order) is treated only roughly, and may be missed in part or wholly. Every method shares that error.", "Some of these results are doubtful; see the notes after them."], "products_less_reactants": {"enthalpy_at_298_K_kJ_per_mol": {"ωB97M-V": 259.1, "PBE0-D3(BJ)": 286.8, "r²SCAN-D4": 300.2, "ωB97M(2)": 282.5, "CCSD(T)": 277.1}, "agreement": "The 5 values agree on its sign. They span 41 kJ/mol, or 16% of ωB97M-V's.", "its_parts_kJ_per_mol": {"ωB97M-V electronic energy": 293.8, "spin–orbit shift": -33.3, "PBE0-D3(BJ) zero-point energy": -1.7, "heating to 298 K": 0.2}, "PBE0-D3(BJ)_entropy_at_298_K_J_per_mol_K": 131, "ωB97M-V_Gibbs_energy_at_1_bar_kJ_per_mol": {"298 K": 220, "500 K": 192, "700 K": 163}, "D3(BJ)_dispersion's_part_of_PBE0's_value_kJ_per_mol": 6.1}, "the_broken_bond_in_PBE0-D3(BJ)": {"ligand": "I", "distances_Å": {"Ir–I": 2.481}, "bond_order": 0.98, "relaxed_force_constant_N_per_m": 221, "ligand's_intrinsic_charge_e": -0.22, "ligand's_Bader_charge_e": -0.16, "electronic_energy_to_part_the_unrelaxed_fragments_kJ_per_mol": 322, "their_relaxation_afterwards_kJ_per_mol": {"the rest": -1, "the ligand": 0}}, "ceilings_on_the_rate": {"method": "A rough ceiling, as no path was searched: the equilibrium constant, times the rate at which the two products would rejoin if every collision of hard spheres 5 Å across did so, and at most kT/h. A barrier to rejoining, a change of spin or the need to line up makes the real rate lower, perhaps by powers of ten. It's the forward rate alone, in the high-pressure limit, so a small molecule at a reactor's pressure can be far slower, and a surface far faster. The rates aren't checked against measurements, and an error of 10 kJ/mol changes one 8-fold at 300 °C. The methods share their entropies, whose error can be tenfold too, and isn't in the spread.", "200 °C": {"log10_of_the_rate_per_s": {"ωB97M-V": -12.0, "PBE0-D3(BJ)": -15.1, "r²SCAN-D4": -16.5, "ωB97M(2)": -14.6, "CCSD(T)": -14.0}, "spread_across_methods_in_powers_of_ten": 4.5, "in_ωB97M-V": {"set_by": "the products' parting", "ΔH_kJ_per_mol": 258, "log10_of_the_prefactor_of_exp(−ΔH/RT)_per_s": 16.5}}, "300 °C": {"log10_of_the_rate_per_s": {"ωB97M-V": -7.0, "PBE0-D3(BJ)": -9.5, "r²SCAN-D4": -10.7, "ωB97M(2)": -9.1, "CCSD(T)": -8.6}, "spread_across_methods_in_powers_of_ten": 3.7, "in_ωB97M-V": {"set_by": "the products' parting", "ΔH_kJ_per_mol": 258, "log10_of_the_prefactor_of_exp(−ΔH/RT)_per_s": 16.5}}, "400 °C": {"log10_of_the_rate_per_s": {"ωB97M-V": -3.5, "PBE0-D3(BJ)": -5.6, "r²SCAN-D4": -6.6, "ωB97M(2)": -5.3, "CCSD(T)": -4.9}, "spread_across_methods_in_powers_of_ten": 3.2, "in_ωB97M-V": {"set_by": "the products' parting", "ΔH_kJ_per_mol": 257, "log10_of_the_prefactor_of_exp(−ΔH/RT)_per_s": 16.5}}}, "species": [{"species": "IrI2", "name": "iridium diiodide", "formula": "I2Ir", "spin": "quartet", "⟨S²⟩_in_ωB97M-V": 3.766, "spins_tried": ["doublet", "quartet"], "electronic_energies_of_other_low_spins_over_this_one_kJ_per_mol": {"broken-symmetry doublet (a mixture of spins, with ⟨S²⟩ = 1.76 in ωB97M-V)": {"ωB97M-V": 54.5, "PBE0-D3(BJ)": 49.4, "r²SCAN-D4": 41.7, "ωB97M(2)": 50.5}}, "starts_relaxed": {"by the learned potential": 18, "by DFT, until clearly higher": 6}, "in_PBE0-D3(BJ)": {"bonds_to_the_centre": [{"ligand": "I", "count": 2, "distances_Å": {"Ir–I": 2.481}, "bond_order": 0.98, "relaxed_force_constant_N_per_m": 221, "ligand's_intrinsic_charge_e": -0.22}], "angles_degrees": {"I–Ir–I": [180]}, "centre's_charge_e": {"intrinsic": 0.44, "Bader": 0.33}, "centre's_intrinsic_spin_population": 2.3, "dipole_moment_D": 0.0, "highest_filled_level_eV": -7.5, "orbital_gap_eV": 3.1, "zero_point_energy_kJ_per_mol": 3.0, "entropy_at_298_K_J_per_mol_K": 325, "strongest_harmonic_infrared_bands_[cm⁻¹,km/mol]": [[250, 47]], "atoms_Å": "Ir 0.000 0.000 0.000; I 2.323 -0.204 0.848; I -2.323 0.203 -0.848"}}, {"species": "IrI", "name": "iridium monoiodide", "formula": "IIr", "spin": "triplet", "⟨S²⟩_in_ωB97M-V": 2.006, "spins_tried": ["singlet", "triplet", "quintet"], "electronic_energies_of_other_low_spins_over_this_one_kJ_per_mol": {"broken-symmetry singlet (a mixture of spins, with ⟨S²⟩ = 1.00 in ωB97M-V)": {"ωB97M-V": 34.4, "PBE0-D3(BJ)": 31.6, "r²SCAN-D4": 35.0, "ωB97M(2)": 31.5}}, "starts_relaxed": {"by the learned potential": 30, "by DFT, until clearly higher": 3}, "in_PBE0-D3(BJ)": {"bonds_to_the_centre": [{"ligand": "I", "count": 1, "distances_Å": {"Ir–I": 2.448}, "bond_order": 1.22, "relaxed_force_constant_N_per_m": 224, "ligand's_intrinsic_charge_e": -0.16}], "centre's_charge_e": {"intrinsic": 0.16, "Bader": 0.11}, "centre's_intrinsic_spin_population": 1.9, "dipole_moment_D": 2.31, "highest_filled_level_eV": -6.67, "orbital_gap_eV": 3.28, "zero_point_energy_kJ_per_mol": 1.3, "entropy_at_298_K_J_per_mol_K": 275, "strongest_harmonic_infrared_bands_[cm⁻¹,km/mol]": [[223, 5]], "atoms_Å": "Ir 0.000 0.000 0.000; I -2.394 0.068 -0.505"}}, {"species": "I", "name": "iodine atom", "formula": "I", "smiles": "[I]", "spin": "doublet", "⟨S²⟩_in_ωB97M-V": 0.753}], "notes_on_the_results": {"doubts": ["IrI2 has a degenerate ground state, whose spin–orbit lowering (about 44 kJ/mol to first order) is treated only roughly, and may be missed in part or wholly. Every method shares that error."]}, "run_times": ["search over shapes, conformers and spins, with the learned potential OrbMol-v2, 2 runs (2 to 3 atoms): 9 s each on 4 vCPUs (AMD EPYC).", "PBE0-D3(BJ) relaxations and vibrations, in the DFT code, 3 runs (1 to 3 atoms): 6 to 7,912 s each on 4 vCPUs (AMD EPYC).", "single points in four functionals, with PBE0's charges and bond orders, in the DFT code, 5 runs (1 to 3 atoms): 7 to 938 s each on 4 vCPUs (AMD EPYC).", "PBE0 single points without and with spin–orbit coupling, in the DFT code, 3 runs (1 to 3 atoms): 4 to 71 s each on 4 vCPUs (AMD EPYC).", "CCSD(T) in a triple-zeta basis, and MP2 in a quadruple-zeta one, in the DFT code (3 atoms): 176 s on 16 vCPUs (AMD EPYC).", "CCSD(T) in a triple-zeta basis, and MP2 in a quadruple-zeta one, in the DFT code (2 atoms): 171 s on 8 vCPUs (AMD EPYC).", "CCSD(T) in a triple-zeta basis, and MP2 in a quadruple-zeta one, in the DFT code (1 atoms): 5 s on 4 vCPUs (AMD EPYC).", "PBE0-D3(BJ) single points of the two unrelaxed fragments, in the DFT code (2 atoms): 43 s on 4 vCPUs (AMD EPYC)."]}